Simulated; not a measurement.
{"formula": "CuMg2AlSe4", "space_group": "I-42m", "property": "point defect", "of": {"defect": "Cu on Mg's site"}, "method": {"name": "DD-RSH-CAM supercell at one k-point, with the atoms held where r²SCAN left them after a search in PBEsol, and corrected for its size", "program": "VASP 6.6.1, with our DFT code for the band gap and the permittivities, and pydefect 0.10.1 for the correction", "known_error": "This sort of defect wasn't checked systematically, but donors' levels deeper than 0.1 eV were 0.4 eV from measured ones on average, and anion vacancies' 0.2 eV."}, "notes": ["Charges from +1 to −3 were calculated, in a supercell of 48 atoms whose images lie 10.8 Å apart. There, at one mean-value k-point, away from Γ, VASP relaxed 15 defect structures with PBEsol, and then, with r²SCAN, the best at each charge that the defect held. A relaxation stops, often at its first step in the second functional, once it is predicted to gain under 4 meV more in the first or 8 meV in the second, and that gain is counted. One that runs out of steps may have up to 50 meV left. The size correction (after Kumagai and Oba) uses a static permittivity of 7.5 to 7.7 by axis.", "Where Cu has a partly filled d or f shell, its levels are less sure, since its structures and spins come from semilocal functionals, and a hybrid too can misplace such a shell.", "Each charge's spin was chosen at a k-point that splits degenerate levels, and in PBEsol unless another came close there, so a higher one may be the true one. Only the nearest neighbours are listed, so longer bonds may be left out.", "The remaining notes are on the crystal's structure and ground state.", "r²SCAN puts Cu's and Ag's filled d levels too high, so such a compound's gap is typically 0.6 to 1.1 eV too narrow, and can close."], "caution": "Some of these results are doubtful; see the notes after them.", "values": {"host_band_gap_eV": 3.69, "stable_charges": [1, 0, -1], "transition_levels": [{"charges": "+1/0", "above_valence_band_eV": 1.02, "below_conduction_band_eV": 2.67}, {"charges": "0/-1", "above_valence_band_eV": 2.03, "below_conduction_band_eV": 1.66}]}, "structure": {"cell": {"a": 5.767, "c": 11.493}, "sites": [["Cu", "2a", 0, 0, 0], ["Mg", "4d", 0, 0.5, 0.25], ["Al", "2b", 0, 0, 0.5], ["Se", "8i", 0.2457, 0.2457, 0.3844]], "relaxed_in": "r²SCAN", "starting_structure": "a calculated one from the Alexandria database"}, "ground_state": {"method": "r²SCAN", "program": "our DFT code", "energy_above_hull_meV_per_atom": 18, "magnetic_order": "none"}, "notes_on_the_results": {"notes": ["VASP then ran DD-RSH-CAM on four of the defect's structures and on the perfect cell, with the atoms held. Those are the states that were stable in r²SCAN or might become so, with any other spin that lay lowest in PBEsol but that neither of the two could hold, and the hybrid hasn't tested any other charge. The valence-band top is the perfect cell's highest level, moved by r²SCAN's step from its k-point to the true top, and the gap of 3.7 eV is DD-RSH-CAM's by our DFT code. DD-RSH-CAM's share of exact exchange falls from 100% at short range to 18% at long range, which is the inverse of the crystal's electronic permittivity, and is half way between at 0.4 Å. In our tests DD-RSH-CAM gives Cu₂O its measured gap, but makes those of CuCl, CuBr and CuI 0.5 to 0.8 eV too wide.", "As the Fermi level rises through the gap, the defect's charge goes from +1 to 0, then −1. (+1/0) lies 1.02 eV above the valence-band top and 2.67 eV below the conduction-band bottom. (0/−1) lies 2.03 eV above the valence-band top and 1.66 eV below the conduction-band bottom.", "Counting from the valence-band top, the study from r²SCAN's energies, in HSE06's gap of 2.7 eV, has (+1/0) at 0.55 eV; (0/−1) at 1.16 eV. That puts (+1/0) 2.17 eV and (0/−1) 1.56 eV below HSE06's conduction-band bottom. Not all of that study's levels are settled.", "At a charge of −1, it has 4 Se at 2.45 Å, where Mg had 4 Se at 2.56 Å. At a charge of 0, with one unpaired electron and 94% of the atoms' spin on one Cu, it has 4 Se at 2.44 to 2.47 Å, where Mg had 4 Se at 2.56 Å. At a charge of +1, with two unpaired electrons and 94% of the atoms' spin on two Cu, it has 4 Se at 2.44 Å, where Mg had 4 Se at 2.56 Å.", "At a charge of +1, DD-RSH-CAM leaves a force of 0.7 eV/Å, net of any in the perfect cell, on an atom, so that state might gain up to some tenths of an eV by relaxing."]}, "run_times": {"this_property": ["Our DFT code, r²SCAN DFPT permittivity and Born charges with their ground state (8 atoms, 75 k-points, further k-points of its own for the field's response): 65 s on 4 vCPUs (AMD EPYC).", "Our DFT code, RPA@r²SCAN dielectric matrix at one q-point with its ground state (8 atoms, 4 k-points, 797 empty bands, 150 eV screening cutoff): 19 s on 16 vCPUs (AMD EPYC).", "Our DFT code, DD-RSH-CAM single point (8 atoms, 75 k-points): 44 s on 16 vCPUs (AMD EPYC).", "Our DFT code, DD-RSH-CAM's screened stand-in single point with band energies (8 atoms, 75 k-points, bands at 2 k-points): 61 s on 16 vCPUs (AMD EPYC).", "Our DFT code, r²SCAN single point (8 atoms, 75 k-points): 10 s on 4 vCPUs (AMD EPYC).", "Our DFT code, HSE06 single point with band energies (8 atoms, 75 k-points, bands at 2 k-points): 40 s on 16 vCPUs (AMD EPYC).", "Our DFT code, r²SCAN single point with band energies (8 atoms, 5×5×5 k-mesh, bands at 4 k-points): 11 s on 4 vCPUs (AMD EPYC).", "Our DFT code, r²SCAN DFPT Γ-point phonons, permittivity and Born charges with their ground state (8 atoms, 75 k-points, further k-points of its own for the field's response): 34 s on 16 vCPUs (AMD EPYC).", "pydefect, finite-size charge corrections, 23 runs: 2 to 3 s each on 4 vCPUs, summing to 60 s.", "Its runs, timed or not, include those on the perfect crystal, and the semilocal search for the defect's structures."]}}